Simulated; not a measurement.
{"formula": "LaTl", "space_group": "Pm-3m", "property": "plasma frequency and Fermi velocity", "method": {"name": "r²SCAN", "program": "The DFT code and BoltzTraP2 26.3.1", "known_error": "In our tests on 28 metals, its plasma frequencies missed the measured ones by 13% in the median and were mostly too high, most of all in the magnets Fe and FeSn, at 1.7 and 2.6 times the measured."}, "notes": ["BoltzTraP2 interpolated the bands from 330 irreducible k-points. The sums over the Fermi surface are at 300 K, without spin–orbit coupling. The plasma frequency is Drude's, unscreened. All electrons are taken to have one mean free path λ, which isn't calculated. Correlations that make electrons heavier are left out."], "values": {"plasma_frequency_eV": 3.57, "rms_fermi_velocity_1e5_m_per_s": 4.59, "resistivity_times_mean_free_path_1e-16_ohm_m2": 24.4}, "structure": {"cell": {"a": 3.977}, "sites": [["La", "1a", 0, 0, 0], ["Tl", "1b", 0.5, 0.5, 0.5]], "relaxed_in": "r²SCAN", "starting_structure": "a measured one from the Crystallography Open Database"}, "ground_state": {"method": "r²SCAN", "program": "dft", "energy_above_hull_meV_per_atom": 0, "magnetic_order": "none"}, "notes_on_the_results": {"notes": ["On their own k-mesh, these sums have 0.73 states per eV and atom at the Fermi level."]}, "run_times": {"this_property": ["r²SCAN single point with band energies, 5 runs (2 atoms, 686 k-points): from 4 s (bands at 60 k-points) to 9 s (bands at 320 k-points) on 4 vCPUs (AMD EPYC), summing to 31 s.", "BoltzTraP2, band interpolation and Boltzmann transport, 3 runs (2 atoms, 3 bands): from 7 s (330 irreducible k-points) to 12 s (140 irreducible k-points) on 4 vCPUs (AMD EPYC), summing to 31 s.", "Together these used 4.1 vCPU-minutes."]}}